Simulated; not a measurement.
{"series": "The ions of MoHₙCl3, in the gas", "what_changes": "the number of H ligands, n", "about": "These values are gathered from the members' own records, and the series may have further members that aren't given here. A pair of members is compared in the methods that have both. The methods disagree on it if two put it in opposite orders, each by more than any stated margin, and it's otherwise too close to tell if one is within that margin. Signs are counted likewise. A percentage is null where the mean size is within the margin. Agreement between methods doesn't show that they're right.", "quantities": [{"quantity": "the vertical ionisation energy, in eV", "methods_and_checks": ["Single points in PySCF, in a triple-zeta basis with diffuse functions (quadruple zeta for CCSD(T)), on ωB97X-D3(BJ) structures, with a shared spin–orbit shift and, unless the value is vertical, zero-point energy. A member may never have been made. The check that follows covers only the members that are marked as within it. On 24 measured vertical ionisation energies of transition metals' compounds (d⁰ and d¹⁰ halides and oxides, metallocenes and two carbonyls), ωB97M-V is off by a mean of 0.22 eV (2.3%), which passes the limit of 5% that was set beforehand, as do its trends."], "members": [{"member": "MoCl3", "ωB97M-V": 9.31, "PBE0-D3(BJ)": 9.18, "r²SCAN-D4": 8.9, "B2GP-PLYP-D3(BJ)": 9.03, "CCSD(T)": 9.13}, {"member": "MoHCl3", "ωB97M-V": 9.21, "PBE0-D3(BJ)": 9.09, "r²SCAN-D4": 8.86, "B2GP-PLYP-D3(BJ)": 8.89, "CCSD(T)": 9.01}, {"member": "MoH2Cl3", "ωB97M-V": 9.14, "PBE0-D3(BJ)": 9.01, "r²SCAN-D4": 8.78, "B2GP-PLYP-D3(BJ)": 8.81, "CCSD(T)": 8.93}], "agreement": {"margin": 0.05, "all methods": {"on_each_member's_sign": {"agree": 3, "disagree": 0}, "on_each_pair's_order": {"agree": 2, "disagree": 0, "too_close_to_tell": 1}}, "PBE0-D3(BJ) against ωB97M-V": {"on_each_member's_sign": {"agree": 3, "disagree": 0}, "on_each_pair's_order": {"agree": 3, "disagree": 0}, "mean_difference": -0.127, "mean_absolute_difference_as_percent_of_the_mean_size": 1.4, "mean_absolute_difference_in_changes_between_members_as_percent_of_their_mean_size": 5.9}, "r²SCAN-D4 against ωB97M-V": {"on_each_member's_sign": {"agree": 3, "disagree": 0}, "on_each_pair's_order": {"agree": 2, "disagree": 0, "too_close_to_tell": 1}, "mean_difference": -0.373, "mean_absolute_difference_as_percent_of_the_mean_size": 4.0, "mean_absolute_difference_in_changes_between_members_as_percent_of_their_mean_size": 35.3}, "B2GP-PLYP-D3(BJ) against ωB97M-V": {"on_each_member's_sign": {"agree": 3, "disagree": 0}, "on_each_pair's_order": {"agree": 3, "disagree": 0}, "mean_difference": -0.31, "mean_absolute_difference_as_percent_of_the_mean_size": 3.4, "mean_absolute_difference_in_changes_between_members_as_percent_of_their_mean_size": 29.4}, "CCSD(T) against ωB97M-V": {"on_each_member's_sign": {"agree": 3, "disagree": 0}, "on_each_pair's_order": {"agree": 3, "disagree": 0}, "mean_difference": -0.197, "mean_absolute_difference_as_percent_of_the_mean_size": 2.1, "mean_absolute_difference_in_changes_between_members_as_percent_of_their_mean_size": 17.6}}}, {"quantity": "the adiabatic ionisation energy, in eV", "methods_and_checks": ["Single points in PySCF, in a triple-zeta basis with diffuse functions (quadruple zeta for CCSD(T)), on ωB97X-D3(BJ) structures, with a shared spin–orbit shift and, unless the value is vertical, zero-point energy. A member may never have been made. Each ion has the lowest form that any start reached. Other isomers weren't searched for, and may lie lower. The check that follows covers only the members that are marked as within it. On 23 measured adiabatic ionisation energies of transition metals' compounds (small oxides, carbonyls, Cp compounds and three monofluorides), ωB97M-V is off by a mean of 0.22 eV (2.9%), which passes the limit of 5% that was set beforehand, as do its trends."], "members": [{"member": "MoCl3", "ωB97M-V": 9.11, "PBE0-D3(BJ)": 8.98, "r²SCAN-D4": 8.77, "B2GP-PLYP-D3(BJ)": 8.86, "CCSD(T)": 8.98}, {"member": "MoHCl3", "ωB97M-V": 9.02, "PBE0-D3(BJ)": 8.91, "r²SCAN-D4": 8.75, "B2GP-PLYP-D3(BJ)": 8.75, "CCSD(T)": 8.88}, {"member": "MoH2Cl3", "note": "MoH2Cl3⁺ has 1 new H–H contact at a bonding distance (0.80 Å). So this value isn't comparable with an intact ion's.", "ωB97M-V": 8.44, "PBE0-D3(BJ)": 8.36, "r²SCAN-D4": 8.33, "B2GP-PLYP-D3(BJ)": 8.35, "CCSD(T)": 8.47}], "agreement": {"margin": 0.05, "all methods": {"on_each_member's_sign": {"agree": 3, "disagree": 0}, "on_each_pair's_order": {"agree": 2, "disagree": 0, "too_close_to_tell": 1}}, "PBE0-D3(BJ) against ωB97M-V": {"on_each_member's_sign": {"agree": 3, "disagree": 0}, "on_each_pair's_order": {"agree": 3, "disagree": 0}, "mean_difference": -0.107, "mean_absolute_difference_as_percent_of_the_mean_size": 1.2, "mean_absolute_difference_in_changes_between_members_as_percent_of_their_mean_size": 7.5}, "r²SCAN-D4 against ωB97M-V": {"on_each_member's_sign": {"agree": 3, "disagree": 0}, "on_each_pair's_order": {"agree": 2, "disagree": 0, "too_close_to_tell": 1}, "mean_difference": -0.24, "mean_absolute_difference_as_percent_of_the_mean_size": 2.7, "mean_absolute_difference_in_changes_between_members_as_percent_of_their_mean_size": 34.3}, "B2GP-PLYP-D3(BJ) against ωB97M-V": {"on_each_member's_sign": {"agree": 3, "disagree": 0}, "on_each_pair's_order": {"agree": 3, "disagree": 0}, "mean_difference": -0.203, "mean_absolute_difference_as_percent_of_the_mean_size": 2.3, "mean_absolute_difference_in_changes_between_members_as_percent_of_their_mean_size": 26.9}, "CCSD(T) against ωB97M-V": {"on_each_member's_sign": {"agree": 3, "disagree": 0}, "on_each_pair's_order": {"agree": 3, "disagree": 0}, "mean_difference": -0.08, "mean_absolute_difference_as_percent_of_the_mean_size": 1.1, "mean_absolute_difference_in_changes_between_members_as_percent_of_their_mean_size": 25.4}}}, {"quantity": "the adiabatic electron affinity, in eV", "methods_and_checks": ["Single points in PySCF, in a triple-zeta basis with diffuse functions (quadruple zeta for CCSD(T)), on ωB97X-D3(BJ) structures, with a shared spin–orbit shift and, unless the value is vertical, zero-point energy. A member may never have been made. Each ion has the lowest form that any start reached. Other isomers weren't searched for, and may lie lower. The check that follows covers only the members that are marked as within it. On 36 measured adiabatic electron affinities of transition metals' compounds (mostly oxides and carbonyls, with only two halides), ωB97M-V is off by a mean of 0.20 eV (9.8%), which passes the limit of 12% that was set beforehand, as do its trends."], "members": [{"member": "MoCl3", "ωB97M-V": 2.52, "PBE0-D3(BJ)": 2.4, "r²SCAN-D4": 2.31, "B2GP-PLYP-D3(BJ)": 2.39, "CCSD(T)": 2.48}, {"member": "MoHCl3", "ωB97M-V": 2.57, "PBE0-D3(BJ)": 2.41, "r²SCAN-D4": 2.28, "B2GP-PLYP-D3(BJ)": 2.37, "CCSD(T)": 2.49}, {"member": "MoH2Cl3", "ωB97M-V": 2.7, "PBE0-D3(BJ)": 2.56, "r²SCAN-D4": 2.51, "B2GP-PLYP-D3(BJ)": 2.54, "CCSD(T)": 2.65}], "agreement": {"margin": 0.05, "all methods": {"on_each_member's_sign": {"agree": 3, "disagree": 0}, "on_each_pair's_order": {"agree": 2, "disagree": 0, "too_close_to_tell": 1}}, "PBE0-D3(BJ) against ωB97M-V": {"on_each_member's_sign": {"agree": 3, "disagree": 0}, "on_each_pair's_order": {"agree": 2, "disagree": 0, "too_close_to_tell": 1}, "mean_difference": -0.14, "mean_absolute_difference_as_percent_of_the_mean_size": 5.4, "mean_absolute_difference_in_changes_between_members_as_percent_of_their_mean_size": 22.2}, "r²SCAN-D4 against ωB97M-V": {"on_each_member's_sign": {"agree": 3, "disagree": 0}, "on_each_pair's_order": {"agree": 2, "disagree": 0, "too_close_to_tell": 1}, "mean_difference": -0.23, "mean_absolute_difference_as_percent_of_the_mean_size": 8.9, "mean_absolute_difference_in_changes_between_members_as_percent_of_their_mean_size": 55.6}, "B2GP-PLYP-D3(BJ) against ωB97M-V": {"on_each_member's_sign": {"agree": 3, "disagree": 0}, "on_each_pair's_order": {"agree": 2, "disagree": 0, "too_close_to_tell": 1}, "mean_difference": -0.163, "mean_absolute_difference_as_percent_of_the_mean_size": 6.3, "mean_absolute_difference_in_changes_between_members_as_percent_of_their_mean_size": 38.9}, "CCSD(T) against ωB97M-V": {"on_each_member's_sign": {"agree": 3, "disagree": 0}, "on_each_pair's_order": {"agree": 2, "disagree": 0, "too_close_to_tell": 1}, "mean_difference": -0.0567, "mean_absolute_difference_as_percent_of_the_mean_size": 2.2, "mean_absolute_difference_in_changes_between_members_as_percent_of_their_mean_size": 22.2}}}, {"quantity": "the peak of the total cross section for ionisation by electrons, in Å²", "methods_and_checks": ["The binary-encounter-Bethe (BEB) model, on PySCF's Hartree–Fock orbitals with its threshold moved to DFT's ionisation energy, or on G₀W₀'s levels from ωB97X-D3(BJ). Both have core potentials beyond Ne. On 1 measured peak cross section of a transition metal's compound, BEB on Hartree–Fock's levels is off by 0.30 Å² (2.0%), but that is too few to judge."], "members": [{"member": "MoCl3", "BEB on Hartree–Fock's levels": 13.3, "BEB on G₀W₀'s levels": 15.2}, {"member": "MoHCl3", "BEB on Hartree–Fock's levels": 13.6, "BEB on G₀W₀'s levels": 15.6}, {"member": "MoH2Cl3", "BEB on Hartree–Fock's levels": 14.0, "BEB on G₀W₀'s levels": 16.2}], "agreement": {"BEB on G₀W₀'s levels against BEB on Hartree–Fock's levels": {"on_each_member's_sign": {"agree": 3, "disagree": 0}, "on_each_pair's_order": {"agree": 3, "disagree": 0}, "mean_difference": 2.03, "mean_absolute_difference_as_percent_of_the_mean_size": 14.9, "mean_absolute_difference_in_changes_between_members_as_percent_of_their_mean_size": 42.9}}}, {"quantity": "the mean static electronic polarisability, in Å³", "methods_and_checks": ["ωB97M-V without its VV10 term, in PySCF, with all electrons in x2c-TZVPPall and diffuse functions. The polarisability is the electronic part alone, from the dipole in small static fields. The check that follows covers only the members that are marked as within it. On 16 measured polarisabilities (of hydrides, halides, three metallocenes and OsO4), ωB97M-V is off by a mean of 0.31 Å³ (3.6%), which passes the limit of 6% that was set beforehand, as do its trends."], "members": [{"member": "MoCl3", "ωB97M-V": 12.4}, {"member": "MoHCl3", "ωB97M-V": 12.8}, {"member": "MoH2Cl3", "ωB97M-V": 13.1}]}]}